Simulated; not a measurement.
{"formula": "Ba2V2Te2O11", "space_group": "P2_1/m", "property": "surface energy and band edges", "of": {"face": "(0 1 0)", "termination": "Te, with O at 0.43 Å and 2 O at 0.82 Å beneath it as cut"}, "method": {"name": "r²SCAN on a slab", "program": "dft"}, "notes": ["The cut isn't flat, but goes round some atoms.", "The cut breaks 8.3 Ba–O (2.84 to 3.10 Å) and 5.5 Te–O (1.97 to 2.21 Å) bonds per nm², for the two new faces together.", "The slab is bare and stoichiometric. A learned potential (PET-OMat) chose its cut and starting positions, from which r²SCAN relaxed it, with its middle held.", "The values leave out spin–orbit coupling.", "The remaining notes are on the crystal's structure and ground state.", "In our tests on thirteen oxides of pentavalent V, the gap in r²SCAN was from 13% narrower than the measured one to 30% wider, and more often wider."], "caution": "Some of these results are doubtful; see the notes after them.", "structure": {"cell": {"a": 7.525, "b": 7.684, "c": 9.629, "beta": 93.81}, "sites": [["Ba", "2e", 0.1313, 0.25, 0.3556], ["Ba", "2e", 0.8662, 0.25, 0.9275], ["V", "2e", 0.3887, 0.25, 0.0754], ["V", "2e", 0.6854, 0.25, 0.5131], ["Te", "4f", 0.289, 0.0359, 0.7382], ["O", "2e", 0.1959, 0.25, 0.6464], ["O", "2e", 0.3385, 0.25, 0.8896], ["O", "2e", 0.4846, 0.25, 0.4346], ["O", "2e", 0.6145, 0.25, 0.1175], ["O", "2e", 0.6787, 0.25, 0.6832], ["O", "4f", 0.082, 0.5195, 0.8195], ["O", "4f", 0.1949, 0.5676, 0.5507], ["O", "4f", 0.2957, 0.0751, 0.1422]], "relaxed_in": "r²SCAN", "starting_structure": "a measured one from the Crystallography Open Database", "slab": {"atoms": 68, "thickness_A": 15.4, "surface_cell": {"a": 7.53, "b": 9.63, "gamma": 86.2}}}, "values": {"surface_energy_J_per_m2": null, "ionisation_energy_eV": null, "electron_affinity_eV": null}, "ground_state": {"method": "r²SCAN", "program": "dft", "energy_above_hull_meV_per_atom": 2, "magnetic_order": "none"}, "notes_on_the_results": {"notes": ["More than 3.5 Å below the face, neighbouring atoms move 0.5 Å against each other as the slab relaxes, so it may no longer be a piece of this crystal. So its figures are unreliable, and none is given as a value."], "on_the_method": {"known_error": "None applies, since it gives no value."}}, "run_times": {"this_property": ["The learned potential PET-OMat, first guess at the structure, which DFT may not use (34 atoms): 15 s on 4 vCPUs (AMD EPYC).", "The learned potential PET-OMat, screening and relaxations of candidate slabs, 5 runs: from 3.3 min (at most 128 atoms, 1 face) to 24 min (at most 128 atoms, 13 faces) on 16 vCPUs (AMD EPYC), summing to 41 min.", "r²SCAN relaxation in a fixed cell (68 atoms, 9 k-points, cell with vacuum, 10 steps): 6 s on one H100 GPU.", "r²SCAN relaxation in a fixed cell, 5 runs (cell with vacuum): from 31 s (68 atoms, 6 k-points, 9 steps) to 90 s (102 atoms, 9 k-points, 8 steps) on 16 vCPUs (AMD EPYC), summing to 5.6 min.", "r²SCAN relaxation in a fixed cell (68 atoms, 6 k-points, cell with vacuum, 10 steps): 6.1 min on 4 vCPUs (Intel Xeon Platinum 8259CL).", "r²SCAN single point, 6 runs: from 26 s (34 atoms, 3×3×3 k-mesh) to 3.0 min (68 atoms, 9 k-points, cell with vacuum) on 4 vCPUs, summing to 8.8 min.", "r²SCAN single point, 7 runs (cell with vacuum): from 18 s (68 atoms, 4 k-points) to 45 s (102 atoms, 9 k-points) on 16 vCPUs (AMD EPYC), summing to 3.7 min.", "r²SCAN single point with band energies, 3 runs (102 atoms, 9 k-points, cell with vacuum): from 99 s to 1.8 min (both of those: bands at 14 k-points) on 16 vCPUs (AMD EPYC), summing to 5.1 min.", "r²SCAN single point with band energies, 2 runs (34 atoms, bands at 1 k-point): 14 s (12 k-points) and 17 s (18 k-points) on 4 vCPUs (AMD EPYC).", "HSE06 single point with band energies (34 atoms, 12 k-points, bands at 2 k-points): 38 s on 16 vCPUs (AMD EPYC).", "HSE06 single point, 3 runs (68 atoms, 4 k-points, cell with vacuum): 1.8 to 2.7 min each on 16 vCPUs (AMD EPYC), summing to 6.6 min.", "Together these used 18 vCPU-hours and 6 s of an H100.", "These runs were for 4 cuts of its faces together."]}}